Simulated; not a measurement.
{"formula": "C16H12N2O", "space_group": "P1", "property": "effective masses", "method": {"name": "r²SCAN+rVV10 without spin–orbit coupling or phonons, as the bare bands' conductivity masses, averaged over each edge's carriers at 300 K", "program": "The DFT code and BoltzTraP2 26.3.1"}, "notes": ["A carrier's mass is the harmonic mean over directions.", "The distance to the next band is the least at one k-point, among the states within 0.1 eV of the edge.", "A density-of-states mass gives the effective density of states at 300 K, and can lie under the conductivity mass where a band isn't parabolic.", "Values are capped at 50 mₑ. A heavier mass is only rough, and the interpolation's noise can make it far too light.", "Coordinates of k are in the reciprocal axes of the conventional cell.", "The remaining notes are on the crystal's structure and ground state.", "In a crystal of molecules, the gap in r²SCAN+rVV10 was typically 35 to 45% narrower than by G₀W₀ in our tests."], "caution": "The crystal's structure or ground state is in some doubt; see the notes after the results.", "values": {"electron_mass_mₑ": 21, "electron_masses_by_direction_mₑ": {"at 15° from the normal to the ac plane": 13, "at 12° from [1−1−1]": 24, "at 3° from [101]": 48}, "electron_density_of_states_mass_mₑ": 9.8, "effective_density_of_conduction_states_at_300_K_per_cm3": 7.7e+20, "conduction_bottom_at": "zone-boundary point k = (0, 0.5, 0)", "distance_to_the_next_conduction_band_eV": 0.06, "hole_mass_mₑ": 33, "hole_masses_by_direction_mₑ": {"at 16° from c": 23, "at 22° from b": 29, "at 4° from the normal to the bc plane": "over 50"}, "hole_density_of_states_mass_mₑ": 12, "effective_density_of_valence_states_at_300_K_per_cm3": 1.1e+21, "valence_top_at": "zone-boundary point k = (0.5, −0.5, 0)", "distance_to_the_next_valence_band_eV": 0.01}, "structure": {"cell": {"a": 8.039, "b": 8.186, "c": 11.52, "alpha": 96.02, "beta": 110.62, "gamma": 111.05}, "sites": [["C", "1a", 0, 0, 0], ["C", "1a", 0.017, 0.3381, 0.7958], ["C", "1a", 0.107, 0.303, 0.314], ["C", "1a", 0.1092, 0.0336, 0.3801], ["C", "1a", 0.1799, 0.1725, 0.3264], ["C", "1a", 0.318, 0.7224, 0.644], ["C", "1a", 0.3879, 0.7931, 0.2742], ["C", "1a", 0.4426, 0.8319, 0.1725], ["C", "1a", 0.447, 0.5347, 0.1269], ["C", "1a", 0.4687, 0.9986, 0.1436], ["C", "1a", 0.4747, 0.7058, 0.1001], ["C", "1a", 0.5177, 0.2615, 0.764], ["C", "1a", 0.5232, 0.7368, 0.6955], ["C", "1a", 0.5237, 0.039, 0.0458], ["C", "1a", 0.5319, 0.746, 0.0016], ["C", "1a", 0.5555, 0.9132, -0.0252], ["C", "1a", 0.5828, 0.6351, 0.6278], ["C", "1a", 0.6337, 0.1917, 0.6041], ["C", "1a", 0.6634, 0.8541, 0.8151], ["C", "1a", 0.6714, 0.2592, 0.7308], ["C", "1a", 0.775, 0.6533, 0.679], ["C", "1a", 0.7901, 0.2039, 0.5732], ["C", "1a", 0.8568, 0.8754, 0.8698], ["C", "1a", 0.8648, 0.3347, 0.8286], ["C", "1a", 0.8803, 0.4355, 0.3426], ["C", "1a", 0.8943, 0.8802, 0.4872], ["C", "1a", 0.9035, 0.4133, 0.9562], ["C", "1a", 0.8967, 0.1575, 0.4104], ["C", "1a", 0.9104, 0.7719, 0.7982], ["C", "1a", 0.9624, 0.2976, 0.3558], ["C", "1a", 0.9659, 0.024, 0.4242], ["C", "1a", 0.9811, 0.2753, 0.6692], ["H", "1a", 0.0098, 0.9242, 0.0732], ["H", "1a", 0.0609, 0.7865, 0.8374], ["H", "1a", 0.1019, 0.2815, 0.6459], ["H", "1a", 0.1462, 0.0654, 1.0028], ["H", "1a", 0.1653, 0.3903, 0.8696], ["H", "1a", 0.1609, 0.4105, 0.2712], ["H", "1a", 0.1635, 0.9296, 0.3877], ["H", "1a", 0.2477, 0.6784, 0.7082], ["H", "1a", 0.292, 0.18, 0.293], ["H", "1a", 0.2302, 0.626, 0.5496], ["H", "1a", 0.3163, 0.8535, 0.6349], ["H", "1a", 0.4464, 0.0974, 0.1988], ["H", "1a", 0.4773, 0.5432, 0.5341], ["H", "1a", 0.4859, 0.1354, 0.529], ["H", "1a", 0.5436, 0.1681, 0.0233], ["H", "1a", 0.557, 0.6482, 0.9472], ["H", "1a", 0.7353, 0.3806, 0.2624], ["H", "1a", 0.7354, 0.8236, 0.4555], ["H", "1a", 0.8203, 0.5752, 0.6247], ["H", "1a", 0.9357, 0.771, 0.4677], ["H", "1a", 0.9755, 0.5535, 0.3243], ["H", "1a", 0.8619, 0.4781, 0.4286], ["H", "1a", 0.959, 0.9346, 0.5916], ["H", "1a", 0.9589, 0.1057, 0.0284], ["O", "1a", 0.6074, 0.9637, 0.8804], ["O", "1a", 0.7449, 0.1466, 0.4471], ["N", "1a", 0.3465, 0.7649, 0.359], ["N", "1a", 0.3992, 0.2694, 0.7962], ["N", "1a", 0.4224, 0.3947, 0.1476], ["N", "1a", 0.9345, 0.4815, 0.0595]], "relaxed_in": "r²SCAN+rVV10", "starting_structure": "a measured one from the Crystallography Open Database"}, "ground_state": {"method": "r²SCAN+rVV10", "program": "dft", "energy_above_hull_meV_per_atom": 247, "magnetic_order": "none"}, "notes_on_the_results": {"notes": ["Holes, whose edge lies at the zone-boundary point k = (0.5, −0.5, 0): 22.6 mₑ at 16° from c, 29.1 at 22° from b and 88 at 4° from the normal to the bc plane, with a harmonic mean of 33.3. Their density-of-states mass, with all bands and valleys, is 12.3 mₑ. At the edge's own wavevector, the next band lies 0.10 eV lower. Among the states within 0.1 eV of the edge, that vertical distance falls to about 0.01 eV.", "The remaining notes are on the crystal's structure and ground state.", "The crystal's relaxation moved far from the starting structure.", "Its volume ends 7% smaller than in the measured structure from which it began. The calculation leaves out thermal and zero-point expansion."], "on_the_method": {"known_error": "We have no test on crystals of molecules or on bands as narrow as its electrons' and holes', whose masses depend strongly on the functional, and whose real carriers often hop as small polarons."}}, "run_times": {"this_property": ["r²SCAN+rVV10 single point with band energies, 4 runs (62 atoms, 18 k-points): from 33 s (bands at 51 k-points) to 84 s (bands at 320 k-points) on 16 vCPUs (AMD EPYC), summing to 4.0 min.", "BoltzTraP2, band interpolation and Boltzmann transport (62 atoms, 8 bands, 117 irreducible k-points): 4 s on 4 vCPUs (AMD EPYC).", "Together these used 64 vCPU-minutes."]}}